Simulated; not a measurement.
{"formula": "Tb2Si2O7", "space_group": "P-1", "property": "effective masses", "method": {"name": "r²SCAN without spin–orbit coupling or phonons, as the bare bands' conductivity masses, averaged over each edge's carriers at 300 K", "program": "Our DFT code and BoltzTraP2 26.3.1"}, "notes": ["A carrier's mass is the harmonic mean over directions.", "The distance to the next band is the least at one k-point, among the states within 0.1 eV of the edge.", "A density-of-states mass gives the effective density of states at 300 K, and can lie under the conductivity mass where a band isn't parabolic.", "Real 4f levels, which are left out, can lie within the gap, and then take the place of a band edge.", "Values are capped at 50 mₑ. A heavier mass is only rough, and the interpolation's noise can make it far too light.", "Coordinates of k are in the reciprocal axes of the conventional cell.", "The remaining notes are on the crystal's structure and ground state.", "Tb is calculated as trivalent, with its 4f electrons held in the core, so their moment and levels are left out. Its PAW file is pslibrary's, regenerated with an added f projector that was set by agreement with VASP.", "Tb's filled 4f level can really lie above the anions' bands, and narrow the gap greatly.", "The gap in r²SCAN is usually too narrow, unless a real 4f level lies inside it."], "caution": "Some of these results are doubtful; see the notes after them.", "structure": {"cell": {"a": 6.628, "b": 6.655, "c": 12.049, "alpha": 94.2, "beta": 90.87, "gamma": 91.72}, "sites": [["Tb", "2i", 0.0513, 0.326, 0.1158], ["Tb", "2i", 0.1171, 0.0886, 0.3591], ["Tb", "2i", 0.3268, 0.8264, 0.1085], ["Tb", "2i", 0.369, 0.225, 0.632], ["Si", "2i", 0.1451, 0.6249, 0.3821], ["Si", "2i", 0.1549, 0.1503, 0.8839], ["Si", "2i", 0.3766, 0.7281, 0.5955], ["Si", "2i", 0.4886, 0.6676, 0.8254], ["O", "2i", 0.0009, 0.3347, 0.918], ["O", "2i", 0.0018, 0.9894, 0.8145], ["O", "2i", 0.0358, 0.2301, 0.5733], ["O", "2i", 0.0745, 0.4174, 0.3139], ["O", "2i", 0.2273, 0.9075, 0.6228], ["O", "2i", 0.2308, 0.0856, 0.0035], ["O", "2i", 0.2877, 0.7789, 0.314], ["O", "2i", 0.2885, 0.5747, 0.4909], ["O", "2i", 0.3015, 0.7094, 0.9064], ["O", "2i", 0.3482, 0.2114, 0.8137], ["O", "2i", 0.3565, 0.4879, 0.1261], ["O", "2i", 0.3784, 0.1385, 0.2108], ["O", "2i", 0.4001, 0.5733, 0.696], ["O", "2i", 0.4155, 0.1717, 0.4458]], "relaxed_in": "r²SCAN", "starting_structure": "a measured one from the Crystallography Open Database"}, "values": {"electron_mass_mₑ": 0.59, "electron_masses_by_direction_mₑ": {"at 2° from the normal to the ab plane": 0.56, "at 12° from a": 0.59, "at 12° from the normal to the ac plane": 0.62}, "electron_density_of_states_mass_mₑ": 0.57, "effective_density_of_conduction_states_at_300_K_per_cm3": 1.1e+19, "conduction_bottom_at": "Γ", "distance_to_the_next_conduction_band_eV": 0.33, "hole_mass_mₑ": 15, "hole_masses_by_direction_mₑ": {"at 19° from the normal to the ac plane": 8.2, "at 18° from a": 14, "normal to the ab plane": "over 50"}, "hole_density_of_states_mass_mₑ": 8.4, "effective_density_of_valence_states_at_300_K_per_cm3": 6.1e+20, "valence_top_at": "zone-boundary point k = (0, 0.5, −0.5)", "distance_to_the_next_valence_band_eV": 0.06}, "ground_state": {"method": "r²SCAN", "program": "our DFT code", "energy_above_hull_meV_per_atom": 0, "magnetic_order_without_4f_moments": "none"}, "notes_on_the_results": {"notes": ["Holes, whose edge lies at the zone-boundary point k = (0, 0.5, −0.5): 8.16 mₑ at 19° from the normal to the ac plane, 13.8 at 18° from a and 930 normal to the ab plane, with a harmonic mean of 15.3. Their density-of-states mass, with all bands and valleys, is 8.43 mₑ. At the edge's own wavevector, the next band lies 0.31 eV lower. Among the states within 0.1 eV of the edge, that vertical distance falls to about 0.06 eV."], "on_the_method": {"known_error": "We have no test on bands as narrow as its holes', whose masses depend strongly on the functional, and whose real carriers often hop as small polarons."}}, "run_times": {"this_property": ["Our DFT code, r²SCAN single point with band energies, 5 runs (44 atoms, 18 k-points): from 27 s (bands at 61 k-points) to 90 s (bands at 295 k-points) on 16 vCPUs (AMD EPYC), summing to 5.6 min.", "BoltzTraP2, band interpolation and Boltzmann transport (44 atoms, 7 bands, 580 irreducible k-points): 5 s on 4 vCPUs (Intel Xeon).", "Together these used 90 vCPU-minutes."]}}